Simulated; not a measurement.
{"formula": "CuGaAl", "space_group": "P4_2/mmc", "property": "Bader charges", "method": {"name": "r²SCAN, with Bader's analysis of the density", "program": "our DFT code", "known_error": "In our tests on over 100 crystals, our DFT code's and VASP's mean charges of an element differed by 0.01 e in the median, and by about 0.3 e at most, in perchlorates, where our DFT code's match a calculation with all the electrons."}, "notes": ["A Bader charge is not an oxidation state: in a salt it's usually smaller, and in an alloy it also counts how the atoms share the space.", "Our own script averages the atoms' charges, and gives any maximum of the density on a bond between two like atoms of a non-metal or metalloid to those atoms.", "Electrons between the atoms, as in an electride, count as an atom's unless the density has a maximum there."], "structure": {"cell": {"a": 4.031, "c": 5.785}, "sites": [["Cu", "2c", 0, 0.5, 0], ["Ga", "2e", 0, 0, 0.25], ["Al", "2f", 0.5, 0.5, 0.25]], "relaxed_in": "r²SCAN", "starting_structure": "a calculated one from the Open Quantum Materials Database"}, "values": {"mean_charges_e": {"Cu": -1.65, "Ga": 0.07, "Al": 1.58}, "mean_basin_volumes_Å3": {"Cu": 20.7, "Ga": 17.1, "Al": 9.2}}, "ground_state": {"method": "r²SCAN", "program": "our DFT code", "energy_above_hull_meV_per_atom": 10, "magnetic_order": "none"}, "notes_on_the_results": {"notes": ["The remaining notes are on the crystal's structure and ground state.", "The crystal lies 10 meV per atom above another structure of this formula, one from Alexandria in space group F-43m."]}, "run_times": {"this_property": ["Our DFT code, r²SCAN single point with Bader charges (6 atoms, 864 k-points): 34 s on 4 vCPUs (Intel Xeon)."]}}